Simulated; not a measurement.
{"formula": "BaEr2CoO5", "space_group": "Pnma", "property": "effective masses", "method": {"name": "r²SCAN+U without spin–orbit coupling or phonons, as the bare bands' conductivity masses, averaged over each edge's carriers at 300 K", "program": "Our DFT code and BoltzTraP2 26.3.1"}, "notes": ["A carrier's mass is the harmonic mean over directions.", "The distance to the next band is the least at one k-point, among the states within 0.1 eV of the edge.", "The masses are averaged over magnetic domains.", "Real 4f levels, which are left out, can lie within the gap, and then take the place of a band edge.", "The moments are held in their order, which a real crystal may have lost at 300 K. Another order, even of nearly the same energy, can halve or double a heavy mass.", "Values are capped at 50 mₑ. A heavier mass is only rough, and the interpolation's noise can make it far too light.", "These masses can depend strongly on the U, and with the same U two codes differed by a quarter in one of our tests. Real carriers in such a crystal may hop as small polarons, which are left out.", "The remaining notes are on the crystal's structure and ground state.", "Er is calculated as trivalent, with its 4f electrons held in the core, so their moment and levels are left out. Its PAW file is pslibrary's, regenerated with an added f projector that was set by agreement with VASP.", "In our tests on oxides, the gap in r²SCAN with a U missed measured ones by 0.5 eV on average, and was about as often too wide as too narrow.", "r²SCAN+U can choose the wrong magnetic order, or give one to a crystal that really has none."], "caution": "Some of these results are doubtful; see the notes after them.", "structure": {"cell": {"a": 12.181, "b": 5.672, "c": 7.003}, "sites": [["Ba", "4c", 0.0994, 0.25, 0.0791], ["Er", "4c", 0.2083, 0.25, 0.6213], ["Er", "4c", 0.4257, 0.25, 0.9018], ["Co", "4c", 0.3468, 0.25, 0.307], ["O", "4c", 0.3973, 0.25, 0.5783], ["O", "8d", 0.0654, 0.5022, 0.6659], ["O", "8d", 0.2246, 0.4997, 0.3628]], "relaxed_in": "r²SCAN+U (U = 2.3 eV on Co)", "starting_structure": "a measured one from the Crystallography Open Database"}, "values": {"electron_mass_mₑ": 5.9, "electron_masses_by_direction_mₑ": {"along c": 5.2, "along a": 6.3, "along b": 6.4}, "electron_density_of_states_mass_mₑ": 5.1, "effective_density_of_conduction_states_at_300_K_per_cm3": 2.9e+20, "distance_to_the_next_conduction_band_of_its_spin_eV": 0.0, "hole_mass_mₑ": 41, "hole_masses_by_direction_mₑ": {"along a": 28, "along b": 43, "along c": "over 50"}, "hole_density_of_states_mass_mₑ": 20, "effective_density_of_valence_states_at_300_K_per_cm3": 2.2e+21, "distance_to_the_next_valence_band_of_its_spin_eV": 0.0}, "ground_state": {"method": "r²SCAN+U", "program": "our DFT code", "energy_above_hull_meV_per_atom": 0, "magnetic_order_without_4f_moments": "antiferromagnetic"}, "notes_on_the_results": {"notes": ["Holes: 28.3 mₑ along a, 42.6 along b and 69 along c, with a harmonic mean of 41.0. Their density-of-states mass, with all bands and valleys, is 19.9 mₑ. At the edge's own wavevector, the next band of its spin lies 0.02 eV lower. Among the states within 0.1 eV of the edge, that vertical distance falls to zero.", "The magnetic cell is twice as large as the crystal's primitive cell. That folds the bands, so the next band can be the same one, brought from another wavevector."], "on_the_method": {"known_error": "We have no test on magnets or on bands as narrow as its electrons' and holes', whose masses depend strongly on the functional and the U, and whose real carriers often hop as small polarons."}}, "run_times": {"this_property": ["Our DFT code, r²SCAN+U single point with band energies, 9 runs (72 atoms, 48 k-points, spin-polarised): from 2.2 min (bands at 2 k-points) to 9.3 min (bands at 160 k-points) on 16 vCPUs (AMD EPYC), summing to 56 min.", "BoltzTraP2, band interpolation and Boltzmann transport (72 atoms, 40 bands, 276 irreducible k-points): 9 s on 4 vCPUs (AMD EPYC).", "Together these used 15 vCPU-hours."]}}